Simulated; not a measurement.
{"title": "Electromigration barriers: the Rh vacancy on RhSi(011)", "crystal": {"formula": "RhSi", "structure": "MnP type", "space group": "Pnma (62)", "r²SCAN conventional cell's edges in Å, and its angles": [5.544, 3.09, 6.379, 90.0, 90.0, 90.0]}, "face": "An ideal cut, bare and relaxed, with no search for a reconstruction or segregation. It has Si outermost. Of this plane's 4 ideal cuts it's the lowest in r²SCAN, at the exact composition. Of the 5 densest lattice planes that were compared, this has the lowest r²SCAN surface energy, as the mean of a cut's two sides. Those cuts are all between whole layers. A face with only part of its top layer wasn't among them, and can be lower.", "method": "Plane-wave PAW DFT, in a periodic slab of 112 atoms, 8.8 Å thick, with its lowest layers held, about 15 Å of vacuum and a dipole correction, at the perfect crystal's lattice at 0 K, with no spin–orbit coupling or zero-point energy. The learned potential PET-MAD proposed the starting structures, and gives none of the values. Structures and vibrations are r²SCAN's, without spin, with 0.25 eV of Gaussian smearing and k-points about 0.24 Å⁻¹ apart. Energies are single points on an interpolated mesh that is twice as fine, extrapolated from 0.15 eV of smearing to none, each with a search for lower electronic and magnetic states at 0.24 Å⁻¹. PBEsol and RPBE take those structures, scaled to their own volumes of the crystal. The smooth cutoff's middle is 450 eV in r²SCAN and 360 eV in the others. The vibrations of the saddle of hop 4, the saddle of hop 6, the saddle of hop 7, the saddle of hop 8, the saddle of hop 9 and the saddle of hop 10 were run separately, in 63 minutes on an H100, and aren't among its listed runs.", "lab_check": "This method missed its lab check. The main method differed from 11 measured barriers of a metal's own adatom, on faces of Al, Cu, Ir, Rh and W, by 22% on average (9 too high), and gave no value for 1 more. Our limit for passing is 20%. Vacancies, formation energies and compounds' faces are unchecked.", "our_tests": "In r²SCAN, on pure metals, larger slabs moved 47 defects' easiest barriers on average by 5% of their mean size (0.29 eV at most, and 8 by over 10%), their formation energies by 10% (0.22 eV, and 22), and 39 activation energies by 4% (0.28 eV, and 7). Denser k-points moved barriers and activation energies by under 1% on average, and δD's prefactor by up to twofold. Compounds' faces weren't tested so. A search can miss a lower form or route. ", "about": "As this defect travels it carries 1 Rh atom the other way. A migration barrier is the highest saddle of the lowest route found on which the defect advances without end, over the lowest form that has the same atoms, which needn't lie on that route. How much it carries depends on its number too, so the activation energy adds its formation energy, with atoms taken from or given to the bulk. That is an effective energy at 300 °C, with the chemical potentials that the bulk's single defects set at the exact composition. δD is its number per area in equilibrium, with its vibrations' entropy, times its diffusion coefficient and an atom's volume, on a terrace with no steps or thermal expansion. Neither δD nor the activation energy is given where it forms for under 0.15 eV in this slab, since a face with so cheap a defect wouldn't stay as it was cut. Rates are from classical harmonic transition-state theory, with the forms in equilibrium with each other, and are poor for barriers under about 0.15 eV. All methods use r²SCAN's vibrations of all the free atoms, in which any mode under 0.6 THz counts as that, but for a saddle's unstable one. Diffusion is that of a walk on the listed hops. A hop with no prefactor of its own takes that of r²SCAN's limiting one, and a form with no vibrations of its own takes the entropy of r²SCAN's lowest. The walk's count of parallel paths can be threefold off. The temperatures stand for a working chip, an accelerated test and the hottest step in making its wiring, at zero pressure. The current's force isn't calculated here. Lengths are in Å, volumes in Å³, charges in e and moments in μB. Bader charges are rough, and are left out where the program found their basins unstable.", "search": {"about": "The potential tried hops of near atoms of either element into an empty site, and of two in a chain where one alone fell back. The defect had to stay within about 5 Å across, with at most three further misplaced atoms or empty sites, and no deeper than 1.6 Å. It sought no saddle over 7 eV. r²SCAN screened the likely hops by single points, and refined the lowest routes by climbing-image elastic bands.", "on the potential": {"forms": 86, "elastic bands": 393}, "in r²SCAN": {"single points": 47, "relaxations": 8, "elastic bands": 11}}, "supercell": [[11.0889, -7.0875, 0.0], [11.0889, 7.0875, 0.0], [0.0, 0.0, 24.0]], "top layers of the clean face, in r²SCAN": {"Si": {"mean Bader charge": 0.75}, "Rh": {"mean Bader charge": -0.89}}, "forms, with energies over each method's lowest": [{"form": 1, "energy, eV": {"r²SCAN": 0.0, "PBEsol": 0.0, "RPBE": 0.0}, "in r²SCAN": {"parts": [{"part": "Rh vacancy", "site's depth under the top": 0.5, "neighbours": {"Si": "1 at 2.26, 2 at 2.30, 1 at 2.38, 1 at 2.49", "Rh": "1 at 2.70, 1 at 2.88"}, "neighbours in the perfect cell": {"Si": "3 at 2.35, 1 at 2.41, 1 at 2.45", "Rh": "1 at 2.78, 1 at 2.90"}, "neighbours' mean Bader charges": {"Si": 0.74, "Rh": -1.02}}], "structure": {"elements, in order": "Si24Rh24Si32Rh31", "positions": [[12.8421, -4.7042, 7.2214], [12.1079, -1.1604, 7.2214], [14.8801, -3.3778, 8.2954], [4.5255, 0.166, 8.2954], [12.8421, -3.3572, 10.0021], [1.019, 0.1865, 10.0021], [7.2977, 2.3833, 7.2214], [17.6524, -1.1604, 7.2214], [9.3356, 3.7097, 8.2954], [10.0699, 0.166, 8.2954], [7.2977, 3.7303, 10.0021], [6.5635, 0.1865, 10.0021], [12.8421, 2.3833, 7.2214], [12.1079, 5.9271, 7.2214], [14.8801, 3.7097, 8.2954], [15.6144, 0.166, 8.2954], [12.8421, 3.7303, 10.0021], [12.1079, 0.1865, 10.0021], [18.3866, 2.3833, 7.2214], [6.5635, -1.1604, 7.2214], [9.3356, -3.3778, 8.2954], [21.1588, 0.166, 8.2954], [7.2977, -3.3572, 10.0021], [17.6524, 0.1865, 10.0021], [11.0774, -3.215, 6.5], [2.7837, 0.3287, 6.5], [13.8496, -1.3232, 9.0168], [11.1004, -4.867, 9.0168], [11.0774, -1.868, 9.2807], [2.7837, 1.6757, 9.2807], [16.6219, -3.215, 6.5], [8.3282, 0.3287, 6.5], [19.3941, -1.3232, 9.0168], [5.556, 2.2206, 9.0168], [16.6219, -1.868, 9.2807], [8.3282, 1.6757, 9.2807], [11.0774, 3.8725, 6.5], [13.8726, 0.3287, 6.5], [2.7607, -1.3232, 9.0168], [11.1004, 2.2206, 9.0168], [11.0774, 5.2195, 9.2807], [13.8726, 1.6757, 9.2807], [5.533, -3.215, 6.5], [19.4171, 0.3287, 6.5], [8.3052, -1.3232, 9.0168], [16.6449, 2.2206, 9.0168], [5.533, -1.868, 9.2807], [19.4171, 1.6757, 9.2807], [14.8906, -1.9769, 11.1084], [4.5272, 1.5644, 11.114], [12.8444, -1.9524, 12.7856], [12.1182, -5.5079, 12.7672], [14.9491, -0.4694, 13.9758], [15.5571, -4.0301, 13.9649], [12.8434, -0.4628, 15.3197], [12.114, -4.0372, 15.1454], [9.3354, 5.1126, 11.1155], [10.0628, 1.5635, 11.1142], [18.3985, -1.9528, 12.7973], [6.5598, 1.585, 12.7986], [20.5805, -0.4083, 13.9765], [9.9994, 3.0514, 13.9775], [18.4142, -0.4557, 15.2571], [6.568, 3.0992, 15.2999], [3.7978, -1.984, 11.1132], [15.6113, 1.5636, 11.1134], [12.8496, 5.119, 12.7939], [12.1076, 1.5807, 12.8035], [3.8498, -0.4985, 13.9871], [15.5493, 3.0669, 13.9891], [1.6666, -0.4246, 15.224], [12.1023, 3.0789, 15.3051], [9.3374, -1.9775, 11.1105], [10.062, -5.5305, 11.1087], [7.297, -1.963, 12.8058], [17.6416, 1.5877, 12.7994], [9.3932, -0.4761, 13.9769], [9.9673, -4.0138, 13.9497], [7.287, -0.4492, 15.3158], [6.5542, -3.9959, 15.3385], [2.7702, 0.0618, 11.8415], [11.0911, -3.4914, 11.8517], [11.0777, -0.475, 12.0287], [13.8744, -4.007, 12.0166], [2.6035, 1.5601, 14.497], [11.1635, -1.9706, 14.5965], [13.8771, -2.5213, 14.7989], [8.3111, 0.0618, 11.8388], [16.647, -3.4717, 11.8357], [16.6284, -0.4641, 12.0256], [8.3278, 3.0779, 12.0313], [8.2255, 1.5823, 14.5804], [16.7167, -1.9537, 14.563], [5.5027, 1.0333, 14.8258], [8.3491, 4.5828, 14.821], [13.8521, 0.0636, 11.8374], [11.0966, 3.609, 11.8398], [11.0868, 6.6232, 12.0414], [13.8696, 3.066, 12.0221], [13.7826, 1.5765, 14.5868], [11.1689, 5.1428, 14.5564], [11.0684, 1.0205, 14.8347], [13.8668, 4.5656, 14.8239], [19.4048, 0.0795, 11.8555], [5.5492, -3.4783, 11.8437], [5.5381, -0.4684, 12.0295], [8.3247, -4.0095, 12.0118], [19.3508, 1.5895, 14.523], [5.6218, -1.9574, 14.5898], [16.6305, 1.0328, 14.8489], [8.3316, -2.5157, 14.8449]]}}}, {"form": 2, "energy, eV": {"r²SCAN": 0.29, "PBEsol": 0.31, "RPBE": 0.25}, "in r²SCAN": {"parts": [{"part": "Rh vacancy", "site's depth under the top": 0.7}]}}, {"form": 3, "energy, eV": {"r²SCAN": 0.78, "PBEsol": 0.89, "RPBE": 0.72}, "in r²SCAN": {"parts": [{"part": "Si vacancy", "site's depth under the top": 0.0}, {"part": "Rh vacancy", "site's depth under the top": 0.5}, {"part": "Si adatom", "height over the top": 0.73, "straight beneath": "Si, 2.3 down", "neighbours": {"Si": "1 at 2.32", "Rh": "1 at 2.42, 1 at 2.53, 1 at 2.61, 1 at 2.73"}}], "the parts' distances from each other": [2.36, 2.16, 4.27]}}, {"form": 4, "energy, eV": {"r²SCAN": 0.82, "PBEsol": 0.92, "RPBE": 0.77}, "in r²SCAN": {"parts": [{"part": "Si vacancy", "site's depth under the top": 0.0}, {"part": "Si on Rh's site", "site's depth under the top": 0.7}], "the parts' distances from each other, from an antisite's lattice site": [2.37]}}, {"form": 5, "energy, eV": {"r²SCAN": 1.12, "PBEsol": 1.24, "RPBE": 1.0}, "in r²SCAN": {"parts": [{"part": "Si vacancy", "site's depth under the top": 0.0}, {"part": "Rh vacancy", "site's depth under the top": 0.7}, {"part": "Si adatom", "height over the top": 0.81, "straight beneath": "no atom", "neighbours": {"Si": "1 at 2.37", "Rh": "1 at 2.39, 1 at 2.44, 1 at 2.50"}}], "the parts' distances from each other": [2.36, 2.47, 3.14]}}, {"form": 6, "energy, eV": {"r²SCAN": 1.87, "PBEsol": 1.84, "RPBE": 1.67}, "in r²SCAN": {"parts": [{"part": "Si vacancy", "site's depth under the top": 0.0}, {"part": "Rh vacancy", "site's depth under the top": 0.5}, {"part": "Si adatom", "height over the top": 0.76, "straight beneath": "Si, 2.3 down", "neighbours": {"Si": "1 at 2.34", "Rh": "1 at 2.42, 1 at 2.55, 1 at 2.59, 1 at 2.65"}}], "the parts' distances from each other": [2.36, 2.1, 4.19], "other atoms far off any site, with that distance": [["Rh", 1.14], ["Si", 0.68]]}}, {"form": 7, "energy, eV": {"r²SCAN": 1.94, "PBEsol": 2.02, "RPBE": 1.71}, "in r²SCAN": {"parts": [{"part": "Rh vacancy", "site's depth under the top": 0.5}], "other atoms far off any site, with that distance": [["Rh", 1.59], ["Si", 1.09]]}}, {"form": 8, "energy, eV": {"r²SCAN": 2.03, "PBEsol": 2.04, "RPBE": 1.83}, "in r²SCAN": {"parts": [{"part": "Rh vacancy", "site's depth under the top": 0.7}], "other atoms far off any site, with that distance": [["Rh", 1.39], ["Si", 1.0]]}}], "hops, with energies likewise": [{"hop": 1, "from form": 3, "to form": 1, "moves": ["Si goes 2.27 Å, from off the sites to Si's site"], "saddle, eV": {"r²SCAN": 0.95, "PBEsol": 1.03, "RPBE": 0.87}}, {"hop": 2, "from form": 4, "to form": 2, "moves": ["Si goes 2.38 Å, from Rh's site to Si's site"], "saddle, eV": {"r²SCAN": 1.05, "PBEsol": 1.04, "RPBE": 0.94}}, {"hop": 3, "from form": 5, "to form": 2, "moves": ["Si goes 2.51 Å, from off the sites to Si's site"], "saddle, eV": {"r²SCAN": 1.71, "PBEsol": 1.77, "RPBE": 1.54}}, {"hop": 4, "from form": 2, "to form": 1, "moves": ["Rh goes 2.88 Å, from Rh's site to Rh's site"], "saddle, eV": {"r²SCAN": 2.0, "PBEsol": 2.06, "RPBE": 1.73}, "r²SCAN Vineyard prefactor from form 1, THz": 910.0}, {"hop": 5, "from form": 6, "to form": 5, "moves": ["Rh goes 1.86 Å, from off the sites to Rh's site"], "saddle, eV": {"r²SCAN": 2.02, "PBEsol": 1.98, "RPBE": 1.79}, "r²SCAN Vineyard prefactor from form 1, THz": 910.0}, {"hop": 6, "from form": 6, "to form": 3, "moves": ["Rh goes 1.51 Å, from off the sites to Rh's site"], "saddle, eV": {"r²SCAN": 1.99, "PBEsol": 1.99, "RPBE": 1.77}, "r²SCAN Vineyard prefactor from form 1, THz": 3900.0}, {"hop": 7, "from form": 2, "to form": 6, "moves": ["Si goes 2.15 Å, from Si's site to off the sites", "Rh goes 1.88 Å, from Rh's site to off the sites"], "saddle, eV": {"r²SCAN": 2.07, "PBEsol": 2.02, "RPBE": 1.84}, "r²SCAN Vineyard prefactor from form 1, THz": 2400.0}, {"hop": 8, "from form": 7, "to form": 4, "moves": ["Rh goes 1.69 Å, from off the sites to Rh's site", "Si goes 1.19 Å, from off the sites to Rh's site"], "saddle, eV": {"r²SCAN": 2.06, "PBEsol": 2.11, "RPBE": 1.82}, "r²SCAN Vineyard prefactor from form 1, THz": 1200.0}, {"hop": 9, "from form": 1, "to form": 7, "moves": ["Rh goes 1.6 Å, from Rh's site to off the sites", "Si goes 1.32 Å, from Si's site to off the sites"], "saddle, eV": {"r²SCAN": 2.09, "PBEsol": 2.07, "RPBE": 1.81}, "r²SCAN Vineyard prefactor from form 1, THz": 1300.0}, {"hop": 10, "from form": 8, "to form": 2, "moves": ["Rh goes 1.51 Å, from off the sites to Rh's site", "Si goes 1.11 Å, from off the sites to Si's site"], "saddle, eV": {"r²SCAN": 2.08, "PBEsol": 2.08, "RPBE": 1.87}, "r²SCAN Vineyard prefactor from form 1, THz": 250.0}, {"hop": 11, "from form": 1, "to form": 8, "moves": ["Rh goes 1.75 Å, from Rh's site to off the sites", "Si goes 1.11 Å, from Si's site to off the sites"], "saddle, eV": {"r²SCAN": 2.15, "PBEsol": 2.16, "RPBE": 1.94}, "r²SCAN Vineyard prefactor from form 1, THz": 400.0}], "directions": {"along [100]": {"the hops in one period of r²SCAN's route, each in some orientation and sense": [5, 3, 4, 1, 6], "limiting hop": {"r²SCAN": 5, "PBEsol": 4, "RPBE": 5}, "migration barrier, eV": {"r²SCAN": 2.02, "PBEsol": 2.06, "RPBE": 1.79, "spread": "0.27 eV, or 14% of their mean size"}, "activation energy, with its formation, eV": {"r²SCAN": 3.42, "PBEsol": 3.53, "RPBE": 3.09, "spread": "0.44 eV, or 13% of their mean size"}, "rates": {"r²SCAN unstable mode, i THz": 1.7, "r²SCAN Vineyard prefactor from form 1, in the fixed cell, THz": 910.0, "prefactor in a method with another limiting hop or lowest form, from r²SCAN's vibrations of those, as used, THz": {"PBEsol": 910.0}, "log10 of the passages over one such saddle each way, per second, over the number of defects in the lowest form": {"100 °C": {"r²SCAN": -12.3, "PBEsol": -12.9, "RPBE": -9.2, "spread": 3.7}, "300 °C": {"r²SCAN": -2.8, "PBEsol": -3.2, "RPBE": -0.8, "spread": 2.4}, "400 °C": {"r²SCAN": -0.1, "PBEsol": -0.5, "RPBE": 1.6, "spread": 2.1}}}, "log10 of the defect's own diffusion coefficient at 300 °C, in cm²/s": {"r²SCAN": -17.4, "PBEsol": -17.6, "RPBE": -15.3}, "log10 of δD, in cm³/s": {"100 °C": {"r²SCAN": -53.3, "PBEsol": -54.6, "RPBE": -48.7, "spread": 5.9}, "300 °C": {"r²SCAN": -37.2, "PBEsol": -38.0, "RPBE": -34.1, "spread": 3.9}, "400 °C": {"r²SCAN": -32.7, "PBEsol": -33.4, "RPBE": -30.1, "spread": 3.3}}, "limiting saddle, in r²SCAN": {"moving atoms": [{"element": "Rh", "off the straight line": 0.07, "neighbours": {"Si": "1 at 2.24, 1 at 2.33, 1 at 2.42", "Rh": "1 at 2.77"}, "Bader charge": -0.85}], "structure": {"elements, in order": "Si24Rh24Si32Rh31", "positions": [[12.8421, -4.7042, 7.2214], [12.1079, -1.1604, 7.2214], [14.8801, -3.3778, 8.2954], [4.5255, 0.166, 8.2954], [12.8421, -3.3572, 10.0021], [1.019, 0.1865, 10.0021], [7.2977, 2.3833, 7.2214], [17.6524, -1.1604, 7.2214], [9.3356, 3.7097, 8.2954], [10.0699, 0.166, 8.2954], [7.2977, 3.7303, 10.0021], [6.5635, 0.1865, 10.0021], [12.8421, 2.3833, 7.2214], [12.1079, 5.9271, 7.2214], [14.8801, 3.7097, 8.2954], [15.6144, 0.166, 8.2954], [12.8421, 3.7303, 10.0021], [12.1079, 0.1865, 10.0021], [18.3866, 2.3833, 7.2214], [6.5635, -1.1604, 7.2214], [9.3356, -3.3778, 8.2954], [21.1588, 0.166, 8.2954], [7.2977, -3.3572, 10.0021], [17.6524, 0.1865, 10.0021], [11.0774, -3.215, 6.5], [2.7837, 0.3287, 6.5], [13.8496, -1.3232, 9.0168], [11.1004, -4.867, 9.0168], [11.0774, -1.868, 9.2807], [2.7837, 1.6757, 9.2807], [16.6219, -3.215, 6.5], [8.3282, 0.3287, 6.5], [19.3941, -1.3232, 9.0168], [5.556, 2.2206, 9.0168], [16.6219, -1.868, 9.2807], [8.3282, 1.6757, 9.2807], [11.0774, 3.8725, 6.5], [13.8726, 0.3287, 6.5], [2.7607, -1.3232, 9.0168], [11.1004, 2.2206, 9.0168], [11.0774, 5.2195, 9.2807], [13.8726, 1.6757, 9.2807], [5.533, -3.215, 6.5], [19.4171, 0.3287, 6.5], [8.3052, -1.3232, 9.0168], [16.6449, 2.2206, 9.0168], [5.533, -1.868, 9.2807], [19.4171, 1.6757, 9.2807], [14.9122, -1.9837, 11.0934], [4.5382, 1.554, 11.1087], [12.8288, -1.9721, 12.5875], [12.0993, -5.4609, 12.8339], [14.9283, -0.4668, 13.9799], [15.4244, -3.9509, 13.9659], [12.5046, -0.7857, 14.9472], [9.7502, -4.28, 16.1677], [9.3362, 5.1366, 11.1198], [10.046, 1.6026, 11.1144], [18.3949, -1.9349, 12.81], [6.5559, 1.5951, 12.7938], [20.5172, -0.3824, 14.0082], [9.9908, 3.1314, 13.978], [18.388, -0.4345, 15.3553], [6.5479, 3.1005, 15.2221], [3.7864, -1.9746, 11.124], [15.6127, 1.58, 11.1163], [12.84, 5.1415, 12.8381], [12.0989, 1.6175, 12.763], [3.8238, -0.4752, 13.9822], [15.4754, 3.0568, 13.9937], [1.7097, -0.3867, 15.4103], [12.0987, 3.0731, 15.2998], [9.3159, -1.9573, 11.1187], [10.0533, -5.5183, 11.1164], [7.2938, -1.9457, 12.8095], [17.6513, 1.6045, 12.798], [9.4033, -0.539, 14.011], [10.3048, -3.6187, 13.9422], [7.2813, -0.4538, 15.2829], [6.4786, -3.9858, 15.3172], [2.7606, 0.0531, 11.8358], [11.0882, -3.4487, 11.7397], [11.0649, -0.4553, 12.0449], [13.8899, -4.0782, 11.992], [13.7804, -5.5754, 14.5119], [11.0252, -5.8854, 14.8901], [12.5892, -3.0713, 14.5291], [8.3079, 0.0874, 11.8536], [16.6402, -3.456, 11.8623], [16.6134, -0.4501, 12.0357], [8.3228, 3.1007, 12.0407], [8.2393, 1.5907, 14.5559], [16.6702, -1.9465, 14.5264], [5.5168, 1.0545, 14.8176], [8.3179, 4.6161, 14.8626], [13.8492, 0.0525, 11.8453], [11.0943, 3.6413, 11.8391], [11.0744, 6.66, 12.0725], [13.8643, 3.0705, 12.0354], [13.7341, 1.4996, 14.5751], [11.1646, 5.1863, 14.6367], [11.0349, 1.0026, 14.7316], [13.8559, 4.6001, 14.8836], [19.3914, 0.0924, 11.8586], [5.5473, -3.4669, 11.8643], [5.5338, -0.46, 12.0379], [8.3342, -3.9811, 12.0775], [19.3579, 1.6069, 14.7247], [5.621, -1.9521, 14.5656], [16.6182, 1.0265, 14.8217], [8.3752, -2.5669, 14.9056]]}}}, "across [100]": {"the hops in one period of r²SCAN's route, each in some orientation and sense": [11, 10, 4, 11, 10, 4], "limiting hop": {"r²SCAN": 11, "PBEsol": 11, "RPBE": 11}, "migration barrier, eV": {"r²SCAN": 2.15, "PBEsol": 2.16, "RPBE": 1.94, "spread": "0.23 eV, or 11% of their mean size"}, "activation energy, with its formation, eV": {"r²SCAN": 3.56, "PBEsol": 3.63, "RPBE": 3.24, "spread": "0.39 eV, or 11% of their mean size"}, "rates": {"r²SCAN unstable mode, i THz": 2.6, "r²SCAN Vineyard prefactor from form 1, in the fixed cell, THz": 400.0, "log10 of the passages over one such saddle each way, per second, over the number of defects in the lowest form": {"100 °C": {"r²SCAN": -14.4, "PBEsol": -14.6, "RPBE": -11.5, "spread": 3.1}, "300 °C": {"r²SCAN": -4.3, "PBEsol": -4.4, "RPBE": -2.4, "spread": 2.0}, "400 °C": {"r²SCAN": -1.5, "PBEsol": -1.6, "RPBE": 0.1, "spread": 1.7}}}, "log10 of the defect's own diffusion coefficient at 300 °C, in cm²/s": {"r²SCAN": -19.3, "PBEsol": -19.4, "RPBE": -17.5}, "log10 of δD, in cm³/s": {"100 °C": {"r²SCAN": -55.9, "PBEsol": -56.8, "RPBE": -51.5, "spread": 5.3}, "300 °C": {"r²SCAN": -39.2, "PBEsol": -39.8, "RPBE": -36.3, "spread": 3.5}, "400 °C": {"r²SCAN": -34.5, "PBEsol": -35.1, "RPBE": -32.1, "spread": 3.0}}, "limiting saddle, in r²SCAN": {"moving atoms": [{"element": "Rh", "off the straight line": 0.14, "neighbours": {"Si": "2 at 2.34, 1 at 2.39, 1 at 2.83", "Rh": "1 at 2.75, 1 at 2.86"}, "Bader charge": -0.59}, {"element": "Si", "off the straight line": 0.05, "neighbours": {"Rh": "1 at 2.34, 1 at 2.35, 1 at 2.36", "Si": "1 at 2.49"}, "Bader charge": 0.66}], "structure": {"elements, in order": "Si24Rh24Si32Rh31", "positions": [[12.8421, -4.7042, 7.2214], [12.1079, -1.1604, 7.2214], [14.8801, -3.3778, 8.2954], [4.5255, 0.166, 8.2954], [12.8421, -3.3572, 10.0021], [1.019, 0.1865, 10.0021], [7.2977, 2.3833, 7.2214], [17.6524, -1.1604, 7.2214], [9.3356, 3.7097, 8.2954], [10.0699, 0.166, 8.2954], [7.2977, 3.7303, 10.0021], [6.5635, 0.1865, 10.0021], [12.8421, 2.3833, 7.2214], [12.1079, 5.9271, 7.2214], [14.8801, 3.7097, 8.2954], [15.6144, 0.166, 8.2954], [12.8421, 3.7303, 10.0021], [12.1079, 0.1865, 10.0021], [18.3866, 2.3833, 7.2214], [6.5635, -1.1604, 7.2214], [9.3356, -3.3778, 8.2954], [21.1588, 0.166, 8.2954], [7.2977, -3.3572, 10.0021], [17.6524, 0.1865, 10.0021], [11.0774, -3.215, 6.5], [2.7837, 0.3287, 6.5], [13.8496, -1.3232, 9.0168], [11.1004, -4.867, 9.0168], [11.0774, -1.868, 9.2807], [2.7837, 1.6757, 9.2807], [16.6219, -3.215, 6.5], [8.3282, 0.3287, 6.5], [19.3941, -1.3232, 9.0168], [5.556, 2.2206, 9.0168], [16.6219, -1.868, 9.2807], [8.3282, 1.6757, 9.2807], [11.0774, 3.8725, 6.5], [13.8726, 0.3287, 6.5], [2.7607, -1.3232, 9.0168], [11.1004, 2.2206, 9.0168], [11.0774, 5.2195, 9.2807], [13.8726, 1.6757, 9.2807], [5.533, -3.215, 6.5], [19.4171, 0.3287, 6.5], [8.3052, -1.3232, 9.0168], [16.6449, 2.2206, 9.0168], [5.533, -1.868, 9.2807], [19.4171, 1.6757, 9.2807], [14.8755, -1.9776, 11.1216], [4.5206, 1.5793, 11.1141], [12.8344, -1.9467, 12.8002], [12.0684, -5.6112, 12.8448], [14.9464, -0.4465, 13.9842], [15.5223, -4.0197, 13.9882], [12.8309, -0.4083, 15.3327], [12.1, -4.0117, 15.05], [9.3018, 5.096, 11.108], [10.0585, 1.5629, 11.1145], [18.3782, -1.936, 12.8146], [6.5521, 1.5937, 12.8107], [20.5332, -0.3942, 13.9222], [9.9967, 3.1613, 13.9438], [18.3932, -0.4188, 15.2771], [6.5546, 3.1341, 15.3156], [3.7773, -1.9839, 11.1202], [15.6018, 1.5816, 11.1185], [12.7648, 5.1373, 12.8666], [12.0965, 1.5906, 12.8124], [3.8756, -0.5043, 13.8775], [15.5585, 3.0944, 13.9995], [2.4678, -0.386, 15.9256], [12.1908, 3.1591, 15.3121], [9.3407, -1.9775, 11.1206], [10.0486, -5.5244, 11.1023], [7.3093, -1.9486, 12.8247], [17.6271, 1.5908, 12.8169], [9.4047, -0.4071, 13.994], [9.9311, -3.9511, 13.9735], [7.2941, -0.3952, 15.3247], [6.5524, -3.9612, 15.3622], [2.7598, 0.0722, 11.8283], [11.0812, -3.5294, 11.8988], [11.0746, -0.4783, 12.0321], [13.8425, -4.0147, 12.0491], [2.624, 1.5112, 14.5503], [11.1576, -1.8837, 14.6282], [13.8639, -2.4925, 14.8226], [8.3121, 0.0777, 11.8536], [16.6263, -3.4682, 11.8634], [16.6154, -0.4576, 12.0344], [8.3124, 3.1075, 12.0535], [8.2266, 1.6492, 14.5973], [16.7113, -1.9288, 14.5842], [5.4924, 1.0533, 14.8486], [8.3826, 4.639, 14.8457], [13.8444, 0.0793, 11.8533], [11.0857, 3.5962, 11.8322], [11.0462, 6.5384, 11.9185], [13.8515, 3.1113, 12.0726], [13.7909, 1.6071, 14.6053], [11.6687, 6.371, 14.5917], [11.0631, 1.1624, 14.8849], [13.8975, 4.606, 14.8865], [19.3868, 0.0959, 11.8478], [5.5403, -3.4694, 11.8628], [5.5402, -0.4658, 12.0294], [8.3156, -3.9972, 12.0279], [19.3221, 1.6291, 14.5452], [5.6273, -1.9232, 14.6057], [16.6134, 1.0579, 14.8803], [8.3268, -2.4608, 14.8869]]}}}}, "for reference, copper's vacancy on (111), calculated alike": {"migration barrier, eV": {"r²SCAN": 0.74, "PBEsol": 0.75, "RPBE": 0.63}, "activation energy, with its formation, eV": {"r²SCAN": 1.61, "PBEsol": 1.68, "RPBE": 1.35}}, "doubts": ["Some of these results are doubtful; see the notes after them."], "notes_on_the_results": {"doubts": ["The potential's search left paths untried or unsettled that might be lower across [100]."]}, "run_times": ["r²SCAN relaxation of the crystal, and its stresses in each functional, in the DFT code (8 atoms): 112 s on 16 vCPUs (AMD EPYC).", "r²SCAN relaxation of the clean face in the DFT code (28 atoms): 30 s on 16 vCPUs (AMD EPYC).", "r²SCAN relaxation (112 atoms): 63 s on 16 vCPUs (AMD EPYC).", "r²SCAN single point, with a search for lower electronic states, in the DFT code (112 atoms): 885 s on 16 vCPUs (AMD EPYC).", "PBEsol single point, with a search for lower electronic states, in the DFT code (112 atoms): 261 s on 16 vCPUs (AMD EPYC).", "RPBE single point, with a search for lower electronic states, in the DFT code (112 atoms): 346 s on 16 vCPUs (AMD EPYC).", "r²SCAN vibrations in the DFT code, 3 runs (111 to 112 atoms): 81 to 531 s each on one H200.", "search for forms and paths on a learned potential (111 atoms): 5,495 s on 16 vCPUs (AMD EPYC).", "r²SCAN single points on proposed structures in the DFT code, 8 runs (111 atoms): 15 to 20 s each on one H200.", "r²SCAN relaxation, 8 runs (111 atoms): 10 to 15 s each on one H200.", "r²SCAN climbing-image elastic band in the DFT code, 11 runs (111 atoms): 23 to 46 s each on one H200.", "r²SCAN single point, with a search for lower electronic states, in the DFT code, 18 runs (111 atoms): 30 to 41 s each on one H200.", "PBEsol single point, with a search for lower electronic states, in the DFT code, 17 runs (111 atoms): 15 to 35 s each on one H200.", "RPBE single point, with a search for lower electronic states, in the DFT code, 18 runs (111 atoms): 16 to 26 s each on one H200.", "PBEsol single point, with a search for lower electronic states, in the DFT code, 2 runs (111 atoms): 18 to 19 s each on one H100.", "RPBE single point, with a search for lower electronic states, in the DFT code (111 atoms): 22 s on one H100.", "r²SCAN single point, with a search for lower electronic states, in the DFT code (111 atoms): 34 s on one H100.", "r²SCAN vibrations in the DFT code (111 atoms): 573 s on one H100."]}